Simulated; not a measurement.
{"formula": "YTiTaO6", "space_group": "P-31c", "property": "band gap", "method": {"name": "HSE06, without phonons or spin–orbit coupling, but for the values that name the coupling", "program": "dft"}, "notes": ["HSE06's band edges were sought on its k-mesh, at points where the ground state's bands lie at or near their edges, and where its own levels pointed to a narrower gap. So a place that symmetry doesn't fix is usually taken from those bands, and is only rough.", "The change that spin–orbit coupling makes to the gap is from HSE06 made self-consistent with it.", "Coordinates of k are in the reciprocal axes of the conventional cell."], "values": {"band_gap_eV": 5.09, "gap_type": "indirect", "valence_top_at": "near k = (0.33, 0, 0)", "conduction_bottom_at": "M", "least_direct_gap_eV": 5.12, "least_direct_gap_at": "M", "band_gap_with_spin_orbit_eV": 5.08, "least_direct_gap_with_spin_orbit_eV": 5.12}, "structure": {"cell": {"a": 5.166, "c": 9.679}, "sites": [["Y", "2b", 0, 0, 0], ["Ti", "2c", "1/3", "2/3", 0.25], ["Ta", "2d", "2/3", "1/3", 0.25], ["O", "12i", 0.0032, 0.3621, 0.1395]], "relaxed_in": "r²SCAN", "starting_structure": "a calculated one from the Alexandria database"}, "ground_state": {"method": "r²SCAN", "program": "dft", "energy_above_hull_meV_per_atom": 34, "band_gap_eV": 3.86, "band_gap_with_spin_orbit_eV": 3.86, "magnetic_order": "none"}, "notes_on_the_results": {"notes": ["At their nearest, the two edges' k-points lie 0.23 Å⁻¹ apart.", "The remaining notes are on the crystal's structure and ground state.", "The crystal lies 34 meV per atom above another structure of this formula, one built by analogy with a form of HoTiTaO₆, in space group P2_1/c."], "on_the_method": {"known_error": "In our tests on 35 oxides of early transition metals to which it gave over 4 eV, HSE06's gap was always wider than the measured one, mostly an edge of absorption, by 1.0 eV on average."}}, "run_times": {"this_property": ["HSE06 single point with band energies (18 atoms, 32 k-points, bands at 1 k-point): 18 s on 16 vCPUs (Intel Xeon).", "HSE06+SOC single point with band energies (18 atoms, 32 k-points, bands at 1 k-point): 50 s on 32 vCPUs (AMD EPYC).", "Together these used 31 vCPU-minutes."]}}